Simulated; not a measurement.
{"formula": "K2TeS3", "space_group": "P2_1/c", "property": "lattice thermal conductivity", "of": {"temperature_K": 300}, "method": {"name": "the phonons' Boltzmann equation with three-phonon, four-phonon and isotope scattering, and wave-like tunnelling between branches, on forces from r²SCAN+rVV10", "program": "The DFT code, phono3py 4.13 and FourPhonon 1.3, with our own scripts for the force constants", "known_error": "In our test of r²SCAN near 300 K on 7 crystals with such strongly damped phonons, it was typically a factor of 1.4 from the measured value, and mostly too low."}, "notes": ["The conductivity is a mean over directions, for the perfect lattice as it is at 0 K, whether or not that survives to this temperature.", "The force constants were fitted to the forces in 70 randomly displaced supercells, with Born charges found by perturbation theory with r²SCAN.", "The strongest bonds set the cubic forces' share, which says little of a loosely held atom.", "The carriers' medians are weighted by the heat that each mode carries, and that of the free path needn't be the product of the other two. These medians follow whichever modes still carry the heat, so more scattering can raise them.", "Branches are counted from the lowest at each wavevector.", "The phonons' mesh has 315 wavevectors, and a listed mode's share of the heat is that of all its equivalent wavevectors together. The modes nearest Γ also stand for the longer waves that the mesh misses, so their shares, and those of the lowest frequencies, depend on the mesh.", "Tunnelling between branches is in the conductivity, and is left out of the shares of the heat and of the medians.", "An element's sites are numbered in the order in which the structure lists them.", "Wavevectors q are in the reciprocal axes of the conventional cell.", "The values leave out spin–orbit coupling.", "The remaining notes are on the crystal's structure and ground state.", "The gap in r²SCAN+rVV10 is typically 20 to 30% too narrow, by our tests."], "caution": "Some of these results are doubtful; see the notes after them.", "structure": {"cell": {"a": 6.31, "b": 8.932, "c": 14.576, "beta": 115.59}, "sites": [["K", "4e", 0.0088, 0.1064, 0.2468], ["K", "4e", 0.3367, 0.6306, 0.584], ["Te", "4e", 0.285, 0.1741, 0.5795], ["S", "4e", 0.0762, 0.6351, 0.913], ["S", "4e", 0.1849, 0.1646, 0.9379], ["S", "4e", 0.4793, 0.1612, 0.2184]], "relaxed_in": "r²SCAN+rVV10", "starting_structure": "a measured one from the Crystallography Open Database"}, "values": {"conductivity_W_per_m_K": 0.8, "conductivity_by_axis_W_per_m_K": {"a": 1.1, "b": 0.59, "c": 0.84}, "principal_conductivities_W_per_m_K": [0.59, 0.72, 1.1], "isotopically_pure_conductivity_W_per_m_K": 0.8, "conductivity_in_100_nm_grains_W_per_m_K": 0.69, "conductivity_by_axis_within_one_100_nm_grain_W_per_m_K": {"a": 0.97, "b": 0.51, "c": 0.7}, "frequency_below_which_heat_is_carried_in_100_nm_grains_cm-1": {"50%": 32, "90%": 97}, "percent_of_heat_by_the_lowest_three_branches_in_100_nm_grains": 52, "lattice_thermal_diffusivity_mm2_per_s": 0.63, "isochoric_heat_capacity_MJ_per_m3_K": 1.26, "heat_carriers": {"median_free_path_nm": 12, "median_speed_km_per_s": 1.4, "median_lifetime_ps": 7.0, "percent_of_heat_capacity_that_carries_half_the_heat": 1.2}, "frequency_below_which_heat_is_carried_cm-1": {"50%": 28, "90%": 89}, "percent_of_heat_by_frequency_cm-1": {"0 to 20": 28, "20 to 40": 39, "40 to 60": 11, "60 to 80": 8, "80 to 100": 6, "100 to 120": 2, "120 to 140": 2, "over 140": 3}, "percent_of_heat_by_branch": {"1": 26, "2": 18, "3": 16, "4": 6, "5": 2, "6": 2, "7 to 72": 30}, "modes_that_carry_the_most_heat": [{"branch": 1, "at": "q = (0, 0, 1/5)", "equivalent_wavevectors": 2, "frequency_cm-1": 8, "speed_km_per_s": 1.6, "lifetime_ps": 140, "percent_of_heat": 3.4}, {"branch": 2, "at": "q = (0, 1/7, 1/5)", "equivalent_wavevectors": 4, "frequency_cm-1": 11, "speed_km_per_s": 1.4, "lifetime_ps": 54, "percent_of_heat": 1.9}, {"branch": 1, "at": "q = (0, 1/7, 1/5)", "equivalent_wavevectors": 4, "frequency_cm-1": 11, "speed_km_per_s": 1.3, "lifetime_ps": 57, "percent_of_heat": 1.8}, {"branch": 1, "at": "q = (1/9, 1/7, 0)", "equivalent_wavevectors": 4, "frequency_cm-1": 14, "speed_km_per_s": 1.9, "lifetime_ps": 26, "percent_of_heat": 1.8}, {"branch": 3, "at": "q = (1/9, 1/7, 0)", "equivalent_wavevectors": 4, "frequency_cm-1": 24, "speed_km_per_s": 2.8, "lifetime_ps": 12, "percent_of_heat": 1.7}, {"branch": 1, "at": "q = (0, 1/7, 0)", "equivalent_wavevectors": 2, "frequency_cm-1": 7, "speed_km_per_s": 1.3, "lifetime_ps": 96, "percent_of_heat": 1.7}, {"branch": 1, "at": "q = (1/9, 1/7, −1/5)", "equivalent_wavevectors": 4, "frequency_cm-1": 13, "speed_km_per_s": 1.8, "lifetime_ps": 28, "percent_of_heat": 1.6}, {"branch": 3, "at": "q = (0, 1/7, 0)", "equivalent_wavevectors": 2, "frequency_cm-1": 15, "speed_km_per_s": 2.6, "lifetime_ps": 21, "percent_of_heat": 1.5}], "heat_capacity_weighted_anharmonic_linewidth_percent_of_frequency": 4.5, "cubic_forces_at_classical_thermal_displacements_percent_of_harmonic": 24, "four_phonon_percent_of_heat_carrying_phonons_scattering": 12, "tunnelling_percent_of_conductivity": 24}, "ground_state": {"method": "r²SCAN+rVV10", "program": "dft", "energy_above_hull_meV_per_atom": 0, "magnetic_order": "none"}, "notes_on_the_results": {"notes": ["The direction of the lowest principal value lies along b.", "The conductivity would be 11% higher without four-phonon scattering, and 1% lower in the relaxation-time approximation.", "Our own correction for the longest sound waves, which phono3py's mesh samples poorly, gives 9% of the conductivity.", "The grains' walls are taken to scatter every phonon. The conductivity in grains includes 0.19 W/(m K) of tunnelling, which was calculated again with the walls' scattering added to the modes' widths. The values by axis within one grain include tunnelling.", "Tunnelling isn't calculated again for the mean values without four-phonon scattering and with one isotope of each element, but is held at 0.19 W/(m K).", "By the fitted force constants, the lowest optical mode at Γ is 29 cm⁻¹, moving the atoms mostly along a, with 44% of its kinetic energy on Te, 33% on S (15% on S3 and 12% on S1) and 24% on K (16% on K1); and the lowest mode of the waves that double the cell, at q = (0, 0, 1/2), is 19 cm⁻¹, moving the atoms mostly along a, with 42% of its kinetic energy on Te, 32% on S (12% on S3 and 11% on S1) and 26% on K (14% on K1 and 12% on K2). Under 40 cm⁻¹ the fit can be off by tens of cm⁻¹, and can hide a weak instability. A mode can be low because its atoms are heavy, so these shares needn't show which atom is held most loosely.", "At 300 K its phonons are strongly damped. Heat then also shifts their frequencies, which is left out, and can change the value by a third or more.", "A separate calculation of its harmonic spectrum, by frozen waves, found no imaginary mode at its own wavevectors."]}, "run_times": {"this_property": ["Drawing of randomly displaced supercells: 2 s on 4 vCPUs (Intel Xeon).", "r²SCAN+rVV10 single point, 74 runs: from 11 s (72 atoms, 3 k-points) to 64 s (120 atoms, 2×2×2 k-mesh) on 16 vCPUs (AMD EPYC), summing to 30 min.", "r²SCAN DFPT permittivity and Born charges with their ground state (24 atoms, 24 k-points, further k-points of its own for the field's response): 31 s on 16 vCPUs (AMD EPYC).", "phono3py and FourPhonon, phonon Boltzmann transport with three-phonon scattering and randomly sampled four-phonon processes, after a fit of force constants to given forces (24 atoms, 315 three-phonon q-points): 7.3 min on 16 vCPUs (AMD EPYC).", "Together these used 10 vCPU-hours."]}}